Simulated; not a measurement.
{"step": "HCl* → Cl* + H*", "covered_by": "F*, 15 in the cell, or 12.1 a nm²", "face": "tetragonal WSi₂(112)", "about": "Part of a network of reactions for the thermal atomic layer deposition of WSi2 on itself. The slab was cut from the crystal at rev-vdW-DF2's lattice (a = 3.226, c = 7.858 Å), and is 8.4 Å thick, with its lowest 57% of atoms held and Si outermost. In rev-vdW-DF2 it had the lowest surface energy of 19 endings of 9 low-index faces that aren't polar, each in its smallest cell, at chemical potentials midway between those of the film's equilibria with its two neighbouring solids. In rev-vdW-DF2's tests of this slab with Cl, CO and an adatom, a finer k-mesh than the energies' moved an energy of adsorption by up to 0.005 eV (0.3%), a wider cell (where the site was the same) by 0.04 eV (2.4%), and more held layers by 0.09 eV (5.5%), where the percentages are of those energies' mean size. Its outer atoms shift off their symmetric places, in patterns that lie within 0.02 eV a cell of one another. The film is taken to be this form of the crystal, though it may grow in another, or be amorphous.", "method": "Plane-wave PAW DFT in our DFT code. rev-vdW-DF2 made the structures and vibrations, from starts that learned potentials proposed, and r²SCAN+rVV10, optB88-vdW and RPBE are single points on those structures. optB88-vdW is close kin to rev-vdW-DF2, so their agreement shows little. RPBE has no dispersion, so it binds large fragments too weakly, to the slab and to each other. A star marks what is adsorbed. Energies are electronic, with no zero-point energy unless they say so. PET-MAD ran with D3 dispersion. The slab is W24Si60, with its lowest 48 atoms held, in a cell of 1.24 nm² by 25 Å, with a dipole correction. Its k-mesh is 2×2 shifted for structures and 3×3 for energies, which are extrapolated from a Gaussian smearing of 0.2 eV. Each energy had a search for lower electronic states. rev-vdW-DF2's also tested for a magnet, and the other methods have spin only where it found one. In a bond or a structure the slab's atoms are marked (s) and the layer's (l), and z is from the slab's highest atom under the layer alone. Atoms count as bonded within 1.22 times the sum of their covalent radii plus 0.1 Å, and hollows of different stacking aren't told apart. Wavenumbers are with the slab held still, so by the reduced mass the stretch of a bond to one of its atoms is too low, by up to about half where that atom is much the lighter. The layer is held still too, so the stretch of a heavy atom's bond to one of its light atoms can be several times too low. The layer's copies are spectators, and whatever the equation names is added to them. Every structure has that same count, which stay whole on the slab but are arranged anew, and its energy is taken against the layer alone, as its own search arranged it, which needn't be the lowest way. What is added can squeeze the spectators into the rest of a small cell, which can cost more than on a wide face at this coverage. Only a metal atom that is added, bare or in a complex, may bond to spectators, and not if one of its ligands is their like. Any other bond to one counts as another species, and so as another step. Whether such a layer would form, or last at a process's temperature, isn't tested here. Each reactant and product is at its lowest found, in a cell of its own with the whole layer.", "the_layer_alone_in_rev-vdW-DF2": {"copies_by_their_bonds": {"F to 1 Si": 10, "F to 1 Si and 1 W": 4, "F to 2 Si": 1}, "it_rebuilds_the_face": "It moves atoms of the slab by up to about 1.5 Å."}, "search": "The learned potential PET-MAD began 18 scans and 40 guesses with the bonds half made, tried tops in 112 further arrangements of the spectators, and refined the lowest. DFT tried 3 of its lowest paths, and a lower one may exist. Moves between sites, of the spectators too, are taken to be faster than the step.", "known_errors": ["Against 15 barriers of small molecules on Ru, Rh, Ir and NiAl, derived from measurements (three are those of functionals that match molecular beams, one of them RPBE), the mean absolute error was 0.41 eV (46% of the mean size) in rev-vdW-DF2, 0.50 (55%) in r²SCAN+rVV10, 0.35 (39%) in optB88-vdW and 0.16 (18%) in RPBE. On average rev-vdW-DF2 put the 7 from the gas 0.56 eV (77%) too low, the 5 splittings on the surface 0.29 eV (31%) too low and the 3 recombinations 0.28 eV (22%) too high. In rev-vdW-DF2, 29 differences between them of over 0.2 eV (0.87 on average) were 58% off, and 86% had the right sign. So rev-vdW-DF2 missed our pass mark (0.2 eV and 25%, with differences under 50% off and 85% right in sign). RPBE met it. Trends between faces are barely tested. No measured case had a halogen, a precursor or a large ligand, or was on Mo or a silicide.", "That check is of clean faces. Among spectators only two values were checked, water's binding among O on Ru and CO's barrier to burning among O on Rh (with 0.44 of a layer, against the measured 0.5), and the mean absolute error was 0.18 eV (20% of the mean size) in rev-vdW-DF2, 0.33 (37%) in r²SCAN+rVV10, 0.18 (21%) in optB88-vdW and 0.27 (30%) in RPBE. These are too few for a pass.", "A lower arrangement may exist. A fragment that is no step's reactant has seldom had such a start.", "Of 161 random states and tops on covered faces, a search twice as long from another seed found one lower by over 0.1 eV for 29 (18%), by 1.12 eV at most, and only a higher one for 25. It found one for 1 of the 2 that had none.", "In 14 random cases with no spin in the narrower cells, VASP's r²SCAN+rVV10 gave the saddles' heights over their two ends within 0.008 eV of this program's on average (1.0% of their mean size), and 0.04 eV at worst."], "outcome": "The top is a saddle that was converged on DFT's forces, with a negative curvature along its mode. DFT relaxations from its two sides gave the structures before and after it. Those could stop at 0.05 eV/Å, so either may be a shelf and no true minimum. The saddle's mode hardly changes the reacting Cl–H distance, so it's mainly another motion, such as a turn, a slide or an approach to the slab.", "top_above_the_reactants_eV": {"covered": {"rev-vdW-DF2": 0.89, "r²SCAN+rVV10": 0.96, "optB88-vdW": 0.8, "RPBE": 1.23, "range": "0.43 eV, 44% of their mean size (0.16 eV without RPBE)"}, "clean": {"rev-vdW-DF2": 0.2, "r²SCAN+rVV10": 0.22, "optB88-vdW": 0.25, "RPBE": 0.28}}, "top_above_the_free_molecule_eV": {"covered": {"rev-vdW-DF2": 0.64, "r²SCAN+rVV10": 0.66, "optB88-vdW": 0.47, "RPBE": 1.32, "range": "0.85 eV, 110% of their mean size (0.19 eV without RPBE)", "signs": "agree"}, "clean": {"rev-vdW-DF2": -0.06, "r²SCAN+rVV10": -0.07, "optB88-vdW": -0.05, "RPBE": 0.29}}, "top_above_the_products_eV": {"covered": {"rev-vdW-DF2": 1.83, "r²SCAN+rVV10": 2.08, "optB88-vdW": 1.81, "RPBE": 1.81, "range": "0.27 eV, 14% of their mean size (0.27 eV without RPBE)"}, "clean": {"rev-vdW-DF2": 2.05, "r²SCAN+rVV10": 2.28, "optB88-vdW": 2.12, "RPBE": 2.1}}, "reaction_energy_eV": {"covered": {"rev-vdW-DF2": -0.93, "r²SCAN+rVV10": -1.12, "optB88-vdW": -1.02, "RPBE": -0.57, "range": "0.55 eV, 60% of their mean size (0.19 eV without RPBE)", "signs": "agree"}, "clean": {"rev-vdW-DF2": -1.84, "r²SCAN+rVV10": -2.06, "optB88-vdW": -1.88, "RPBE": -1.83}}, "rise_of_the_top_from_the_clean_face_eV": {"rev-vdW-DF2": 0.7, "r²SCAN+rVV10": 0.73, "optB88-vdW": 0.53, "RPBE": 1.02, "range": "0.49 eV, 66% of their mean size (0.20 eV without RPBE)", "signs": "agree"}, "rates": {"about": "By transition-state theory, at kT/h over the highest in free energy of the top and the two sides, with no tunnelling, diffusion or count of equivalent paths. Where two fragments meet, a constant is per site, and is to be multiplied by both coverages. The adsorbate's atoms vibrate harmonically on a rigid slab, with imaginary modes and those under 50 cm⁻¹ raised to that, which understates the entropy of what is loosely bound. They leave out the layer's own vibrations and the entropy of its arrangements.", "°C": [200, 300, 400], "forward": {"rev-vdW-DF2_zero_point_change_to_the_top_eV": -0.01, "rev-vdW-DF2_prefactor_over_the_top_at_300_°C_per_s": "8.4e+11", "log10_rate_constant_per_s": {"rev-vdW-DF2": [2.5, 4.2, 5.3], "r²SCAN+rVV10": [1.9, 3.6, 4.8], "optB88-vdW": [3.6, 5.0, 6.1], "RPBE": [-1.1, 1.2, 2.8], "range": [4.7, 3.8, 3.3], "range_without_RPBE": [1.7, 1.4, 1.3]}}, "backward": {"rev-vdW-DF2_zero_point_change_to_the_top_eV": -0.03, "rev-vdW-DF2_prefactor_over_the_top_at_300_°C_per_s": "3.9e+13", "log10_rate_constant_per_s": {"rev-vdW-DF2": [-5.6, -2.2, 0.2], "r²SCAN+rVV10": [-8.3, -4.4, -1.7], "optB88-vdW": [-5.5, -2.1, 0.3], "RPBE": [-5.4, -2.0, 0.4], "range": [2.9, 2.4, 2.1], "range_without_RPBE": [2.8, 2.3, 2.0]}}, "from_the_gas": {"about": "Of an ideal gas that is trapped at every collision, and then either leaves or takes this step, on 15 sites a nm². It assumes a free way to where the path begins, which may be a ready hole in the layer, so the real chance may be orders of magnitude lower.", "collisions_per_site_and_s_at_10_Pa": [13000.0, 12000.0, 11000.0], "log10_chance_per_collision_if_the_way_in_is_free": {"rev-vdW-DF2": [-9.0, -7.7, -6.7], "r²SCAN+rVV10": [-9.2, -7.9, -6.9], "optB88-vdW": [-7.2, -6.2, -5.5], "RPBE": [-16.2, -13.6, -11.8], "range": [9.0, 7.4, 6.3], "range_without_RPBE": [2.0, 1.7, 1.4]}}}, "in_rev-vdW-DF2": {"apart": {"HCl*": "it lies clear of the slab", "Cl*": "Cl to 1 Si", "H*": "H to 1 Si"}, "along_the_path": {"before": {"eV_against_the_top_on_the_structures_mesh": -0.68, "parting_Cl1–H2_Å": 1.3, "bonded": "no bond to the slab"}, "top": {"eV_against_the_top_on_the_structures_mesh": 0.0, "parting_Cl1–H2_Å": 1.31, "bonded": "no bond to the slab"}, "after": {"eV_against_the_top_on_the_structures_mesh": -0.83, "parting_Cl1–H2_Å": 2.53, "bonded": "Cl to 1 Si; H to 1 Si and 1 W"}}, "at_the_top": {"bonds_to_the_slab_Å": "none, and the nearest contact is 2.46 Å", "own_bonds_Å": {"Cl1–H2": 1.31}, "bader_charge_e": 0.03, "bader_charges_e": {"Cl1": -0.25, "H2": 0.28}, "work_function_eV": {"the_layer_alone": 6.52, "with_it": 6.28}, "wavenumbers_cm-1": "69i 36 101 135 347 2563", "to_the_nearest_spectators_Å": ["H2–F(l) 2.81", "Cl1–F(l) 2.87", "Cl1–F(l) 3.70"], "structure_Å": "Cl1 0.00 0.00 1.51; H2 -1.03 0.28 0.75; F(l) -2.43 2.71 0.53; F(l) 2.71 -0.56 0.72; F(l) 2.43 2.78 1.19"}}, "notes_on_the_results": {"doubts": ["HCl*, with the layer, moves an atom of the slab by about 1.48 Å, so it doesn't simply lie on the face as that was cut.", "Cl*, with the layer, moves an atom of the slab by about 1.55 Å, so it doesn't simply lie on the face as that was cut.", "H*, with the layer, moves an atom of the slab by about 1.5 Å, so it doesn't simply lie on the face as that was cut.", "The top, with the layer, moves an atom of the slab by about 1.46 Å, so it doesn't simply lie on the face as that was cut."]}, "run_times": ["a search for a fragment's layers with the learned potential PET-MAD (113 atoms): 4,293 s on 16 vCPUs (AMD EPYC).", "anneals by molecular dynamics, and relaxations with a learned potential, and not DFT (99 atoms): 111 s on one shared H100.", "relaxations with a learned potential, and not DFT (99 atoms): 3 s on one shared H100.", "rev-vdW-DF2 relaxation of a slab in our DFT code, 5 runs (99 atoms): 69 to 168 s each on 16 vCPUs (AMD EPYC).", "rev-vdW-DF2 single point on a slab in our DFT code, with a search for lower electronic states, 3 runs (99 to 101 atoms): 65 to 348 s each on 16 vCPUs (AMD EPYC, Intel Xeon).", "a search for a fragment's poses with the learned potential PET-MAD (86 atoms): 154 s on 16 vCPUs (AMD EPYC).", "a search for a step's saddles with the learned potential PET-MAD, 2 runs (86 to 101 atoms): 921 to 3,230 s each on 16 vCPUs (AMD EPYC, Intel Xeon).", "a search for a fragment's poses among spectators with the learned potential PET-MAD (101 atoms): 867 s on 16 vCPUs (AMD EPYC).", "rev-vdW-DF2 search for a saddle and its ends in our DFT code, with the learned potential PET-MAD choosing the steps (101 atoms): 1,659 s on 16 vCPUs (Intel Xeon).", "r²SCAN+rVV10 single point on a slab in our DFT code, with a search for lower electronic states, 2 runs (99 to 101 atoms): 165 to 301 s each on 16 vCPUs (AMD EPYC, Intel Xeon).", "optB88-vdW single point on a slab in our DFT code, with a search for lower electronic states, 2 runs (99 to 101 atoms): 46 to 146 s each on 16 vCPUs (AMD EPYC, Intel Xeon).", "RPBE single point on a slab in our DFT code, with a search for lower electronic states, 2 runs (99 to 101 atoms): 33 to 41 s each on 16 vCPUs (AMD EPYC).", "rev-vdW-DF2 force constants of an adsorbate by finite differences in our DFT code (101 atoms): 328 s on 16 vCPUs (Intel Xeon)."]}